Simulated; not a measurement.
{"material": "amorphous Ge₃₈Sb₂₂Te₄₀", "nominal_atomic_percent": {"Ge": 38.0, "Sb": 22.0, "Te": 40.0}, "how_its_cells_were_made": "A learned potential (a NEP) cooled 6 melts of about 100 atoms (starting temperature 1200 K) at 0.7 to 2.1 K/ps, under 0.3 GPa, and another, PET-MAD, annealed them. VASP, in r²SCAN+rVV10 without spin, then relaxed each glass's atoms and volume at 0 K. The melts were cooled under a load, which was chosen to bring six trial glasses near their measured densities. So fast a quench leaves more disorder than a real glass has, and the composition may really crystallise or unmix.", "cell": "Number 1 of 6. One cell's values scatter about the glass's.", "atoms_in_the_cell": {"Ge": 38, "Sb": 22, "Te": 40}, "structure": {"method": "A learned potential's quench, last relaxed in r²SCAN+rVV10 by our DFT code.", "cubic_cell_side_angstrom": 14.613, "positions_angstrom": {"Ge": [[8.27, 12.87, 11.69], [3.35, 8.07, 13.29], [4.52, 5.16, 6.26], [5.96, 12.38, 11.0], [8.89, 2.79, 11.16], [9.53, 11.23, 10.38], [13.15, 0.08, 3.31], [9.23, 1.01, 2.8], [3.94, 4.42, 3.93], [5.82, 12.53, 5.88], [14.32, 12.63, 6.18], [14.48, 2.17, 8.21], [8.06, 10.63, 8.51], [8.92, 8.57, 7.54], [7.13, 14.27, 2.69], [0.57, 3.84, 6.4], [0.61, 13.34, 10.76], [0.85, 9.56, 4.34], [10.3, 2.38, 0.74], [11.46, 14.56, 9.97], [12.07, 1.61, 8.27], [14.59, 12.93, 2.26], [4.94, 8.4, 2.65], [7.01, 11.97, 3.6], [9.5, 0.39, 11.44], [0.84, 10.6, 13.59], [3.23, 6.53, 2.88], [0.48, 5.25, 13.94], [7.36, 6.93, 8.55], [6.58, 5.55, 12.64], [5.78, 10.46, 9.38], [11.51, 5.79, 6.76], [11.54, 12.21, 9.26], [7.58, 7.38, 14.11], [12.23, 9.56, 6.6], [4.1, 12.39, 12.62], [5.24, 0.92, 3.57], [5.8, 4.04, 9.32]], "Sb": [[8.64, 12.71, 14.32], [5.2, 2.52, 0.33], [4.84, 14.44, 9.65], [11.15, 10.76, 14.25], [6.16, 3.32, 2.96], [13.32, 4.29, 2.59], [3.95, 12.34, 0.7], [11.56, 1.05, 5.71], [11.07, 6.26, 14.4], [3.03, 0.72, 2.08], [9.41, 10.62, 3.87], [6.2, 14.36, 0.21], [8.82, 7.9, 4.93], [2.36, 5.25, 9.77], [11.57, 12.22, 6.57], [0.49, 3.12, 10.65], [12.74, 3.65, 5.29], [13.02, 5.17, 10.5], [5.05, 7.84, 9.53], [13.3, 9.1, 12.97], [3.73, 7.69, 6.95], [1.81, 13.51, 4.14]], "Te": [[13.36, 0.56, 11.61], [3.06, 5.71, 0.37], [5.81, 8.74, 5.26], [5.87, 9.15, 13.09], [2.51, 10.61, 11.5], [0.94, 14.29, 8.08], [1.0, 6.93, 4.22], [9.59, 9.13, 1.41], [7.72, 3.33, 13.71], [3.64, 3.25, 7.86], [7.07, 1.68, 9.41], [2.42, 9.59, 0.77], [3.43, 0.29, 12.08], [1.89, 2.72, 3.83], [13.65, 11.12, 10.28], [11.26, 8.26, 8.71], [0.74, 6.84, 11.73], [9.88, 9.3, 12.1], [4.26, 4.19, 11.67], [13.05, 1.81, 1.26], [7.13, 5.06, 6.66], [6.23, 10.8, 1.37], [3.05, 11.0, 4.19], [11.81, 3.92, 13.06], [14.11, 6.04, 7.75], [6.83, 6.61, 1.93], [8.11, 12.85, 7.17], [0.45, 13.09, 14.24], [13.68, 7.27, 0.63], [8.97, 1.95, 5.29], [10.81, 13.49, 2.84], [4.85, 0.35, 6.04], [13.51, 10.66, 2.93], [4.1, 11.48, 7.67], [8.46, 6.0, 10.72], [10.7, 14.59, 13.78], [10.76, 3.73, 8.96], [11.84, 7.8, 4.66], [10.57, 5.02, 2.3], [0.25, 9.96, 6.94]]}}, "density": {"method": "The volume that VASP's r²SCAN+rVV10 gave after the learned potential's quench.", "known_error": "It was about 4% under the measured density in 32 chalcogenide glasses and films.", "g_per_cm3": 5.61}, "thermal_conductivity": {"method": "Calculated by the harmonic theory of Allen and Feldman, in r²SCAN+rVV10 without spin, by our plane-wave PAW DFT code. That relaxed the cell's atoms again at its volume, to 0.003 eV/Å, and found its force constants by perturbation theory, at 300 eV and Γ. They were interpolated to 4×4×4 wavevectors. The long-ranged forces of the Born charges are left out in this cell, where the filled and empty levels at that k-point, which may be a defect's, lie within 0.5 eV, and the levels there are smeared by 0.05 eV. A mode's diffusivity sums its couplings to the others by the heat flux, and we gave that sum's delta function a Gaussian's standard deviation of 0.32 meV, which is four spacings of the lower half of the modes. The modes have Bose–Einstein statistics, and the structure is frozen at every temperature. Anharmonicity, the long free paths of sound waves, any electrons' heat and a film's interfaces are left out.", "known_error": "It usually reads low, and it failed its check on changes. For about 35 chalcogenide glasses and films at room temperature, it gave a median of about 0.75 of the measured value, and 0.6 to 1.15 for eight in ten. Most bulk selenides read about 0.7, as did Ge₂Sb₂Te₅, the best-measured film, while one laboratory's films and two Te-rich glasses mostly read high. It followed the changes among bulk Ge–Ga–Se glasses, but among like tellurides it did worse than assuming none. Other temperatures are unchecked, and many such glasses soften or crystallise below 600 K.", "at_300_k_w_per_m_k": 0.157, "along_x_y_and_z_at_300_k_w_per_m_k": [0.148, 0.164, 0.16], "by_temperature_w_per_m_k": {"100 K": 0.147, "150 K": 0.153, "200 K": 0.155, "250 K": 0.157, "300 K": 0.157, "400 K": 0.158, "500 K": 0.158, "600 K": 0.159}}, "notes_on_the_results": {"remarks": ["1 of the 6 melts showed Bragg peaks at first, and ended amorphous only when cooled again, faster."]}, "run_times": ["r²SCAN+rVV10 relaxation, perturbation theory and Allen–Feldman sums in our DFT code (100 atoms): 990 s on 16 vCPUs (AMD EPYC)."]}